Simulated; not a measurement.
{"formula": "BiIn2GaS6", "space_group": "P2_1/m", "property": "point defect", "of": {"defect": "N on S's site", "site": ["S", "2e", 0.4584, 0.25, 0.7336]}, "method": {"name": "HSE06 supercell at one k-point, with the atoms held where r²SCAN+rVV10 left them after a search in PBEsol, and corrected for its size", "program": "VASP 6.6.1, with our DFT code for the band gap and the permittivities, and pydefect 0.10.1 for the correction", "known_error": "Only two deep acceptors' levels were checked, which were 0.06 and 0.13 eV deeper than measured."}, "notes": ["Only the nearest neighbours are listed, so longer bonds may be left out.", "In such a compound of Bi, HSE06's gap may be too wide as well as too narrow, and the levels' depths err with it.", "The remaining notes are on the crystal's structure and ground state.", "Without spin–orbit coupling, the gap in r²SCAN+rVV10 of a compound of Pb, Bi or Po can be far wider than the real one, as it is in PbTe and Bi₂Te₃.", "With spin–orbit coupling a gap in r²SCAN+rVV10 is usually too narrow, so it needn't be nearer the real one than the gap without."], "caution": "Some of these results are doubtful; see the notes after them.", "values": {"host_band_gap_eV": 2.72, "stable_charges": [3, 1, -1], "further_charges_may_be_stable": true, "transition_levels": [{"charges": "+3/+1", "above_valence_band_eV": 0.59, "below_conduction_band_eV": 2.12}, {"charges": "+1/-1", "above_valence_band_eV": 0.66, "below_conduction_band_eV": 2.06}]}, "structure": {"cell": {"a": 11.186, "b": 3.8, "c": 12.283, "beta": 116.81}, "sites": [["Bi", "2e", 0.0936, 0.25, 0.388], ["In", "2e", 0.2401, 0.25, 0.7764], ["In", "2e", 0.4498, 0.25, 0.3563], ["Ga", "2e", 0.6666, 0.25, 0.9058], ["S", "2e", 0.0109, 0.25, 0.7803], ["S", "2e", 0.2381, 0.25, 0.1309], ["S", "2e", 0.4584, 0.25, 0.7336], ["S", "2e", 0.6418, 0.25, 0.0769], ["S", "2e", 0.656, 0.25, 0.5688], ["S", "2e", 0.8593, 0.25, 0.396]], "relaxed_in": "r²SCAN+rVV10", "starting_structure": "a calculated one from the Materials Project"}, "ground_state": {"method": "r²SCAN+rVV10", "program": "our DFT code", "energy_above_hull_meV_per_atom": 0, "magnetic_order": "none"}, "notes_on_the_results": {"notes": ["Charges from +3 to −1 were calculated, in a supercell of 60 atoms whose images lie 11.2 Å apart. There, at one mean-value k-point, away from Γ, VASP relaxed 18 defect structures with PBEsol, and then, with r²SCAN+rVV10, the best at each charge that the defect held. A relaxation stops, often at its first step in the second functional, once it is predicted to gain under 4 meV more in the first or 8 meV in the second, and that gain is counted. One that runs out of steps may have up to 50 meV left. The size correction (after Kumagai and Oba) uses a static permittivity of 13 to 25 by axis. Of three sites it is on the one that is lowest at a charge of −1, by 0.26 and 0.91 eV in PBEsol. Its other charges were started only there, and on another site its levels may differ. Of the six sites that S has, only three were calculated.", "VASP then ran HSE06 on five of the defect's structures and on the perfect cell, with the atoms held. Those are the states that were stable in r²SCAN or might become so, and the hybrid hasn't tested any other charge. The valence-band top is the perfect cell's highest level, moved by r²SCAN's step from its k-point to the true top, and the gap of 2.7 eV is HSE06's by our DFT code. These values leave out spin–orbit coupling, which narrows the ground state's gap by 0.31 eV.", "As the Fermi level rises through the gap, the defect's charge goes from +3 to +1, then −1. (+3/+1) lies 0.59 eV above the valence-band top and 2.12 eV below the conduction-band bottom. It takes more than one electron at once, and there the charge +2 lies at most 0.59 eV higher (which is what a free hole adds to the charge of +1), so the size of any negative U isn't known. (+1/−1) lies 0.66 eV above the valence-band top and 2.06 eV below the conduction-band bottom. It takes more than one electron at once (negative U), and there the charge 0 lies 0.37 eV higher.", "Counting from the valence-band top, the study from r²SCAN+rVV10's energies, in the same gap, has (+3/−1) at 0.50 eV.", "At a charge of −1, it has 1 Ga at 1.95 Å and 3 In at 2.22 to 2.26 Å, where S had 1 Ga at 2.34 Å and 3 In at 2.63 to 2.72 Å. At a charge of +1, it has 1 S at 1.71 Å, 1 Ga at 1.97 Å and 1 In at 2.12 Å, where S had 1 Ga at 2.34 Å and 3 In at 2.63 to 2.72 Å (of which 2 In are now 3.52 to 4.37 Å away), and lies 1.7 Å off the site, and one Ga atom has moved 0.7 Å off its site. At a charge of +3, it has 1 S at 1.63 Å, 1 Ga at 2.01 Å and 1 In at 2.26 Å, where S had 1 Ga at 2.34 Å and 3 In at 2.63 to 2.72 Å (of which 2 In are now 3.59 to 4.56 Å away), and lies 1.9 Å off the site, and two S have formed a bond of 2.16 Å.", "At a charge of +3, HSE06 leaves a force of 0.8 eV/Å, net of any in the perfect cell, on an atom, so that state might gain up to some tenths of an eV by relaxing."]}, "run_times": {"this_property": ["Our DFT code, r²SCAN single point, 2 runs (20 atoms): 8 s (24 k-points) and 22 s (84 k-points) on 4 vCPUs (AMD EPYC 9R45).", "Our DFT code, r²SCAN single point with band energies, 5 runs (20 atoms): from 17 s (24 k-points, bands at 45 k-points) to 27 s (24 k-points, bands at 57 k-points) on 4 vCPUs, summing to 1.8 min.", "Our DFT code, HSE06 single point with band energies (20 atoms, 20 k-points, bands at 5 k-points): 2.4 min on 32 vCPUs (AMD EPYC).", "Our DFT code, r²SCAN DFPT Γ-point phonons, permittivity and Born charges with their ground state (20 atoms, 40 k-points, further k-points of its own for the field's response): 2.2 min on 16 vCPUs (Intel Xeon).", "pydefect, finite-size charge corrections, 29 runs: 2 to 4 s each on 4 vCPUs, summing to 69 s.", "Its runs, timed or not, include those on the perfect crystal, and the semilocal search for the defect's structures."]}}